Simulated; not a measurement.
{"formula": "GaBi2", "space_group": "P6/mmm", "property": "relaxed structure and formation energy", "method": {"name": "r²SCAN+rVV10", "program": "our DFT code"}, "notes": ["A learned potential took the relaxation's first steps, and DFT finished it. No distortion of lower symmetry was looked for, except any that an order of spins or orbitals brings, so the crystal may be unstable against one.", "The values with spin–orbit coupling rest on a further run, with no atom moved. All the others leave it out. In our tests on six compounds, our DFT code and VASP differed by 0.01 eV per atom on average in the coupling's effect on the formation energy.", "The hull is built from a list of measured and predicted phases of these elements, in the same method. Most of those were relaxed by a learned potential and then loosely by DFT, which in a few left the potential's cell as it was.", "Without spin–orbit coupling, which lowers free atoms of Tl, Pb, Bi and Po, the cohesive energy is too high.", "The states at the Fermi level are averaged over about 0.1 eV.", "The formation energy is relative to α-Ga and rhombohedral Bi.", "Our list of phases has no other structure of this formula, so none was compared."], "structure": {"cell": {"a": 5.534, "c": 3.261}, "sites": [["Ga", "1a", 0, 0, 0], ["Bi", "2d", "1/3", "2/3", 0.5]], "relaxed_in": "r²SCAN+rVV10", "before_relaxation": {"source": "a calculated one from the Alexandria database", "space_group": "P6/mmm", "cell": {"a": 5.585, "c": 3.313}, "sites": [["Ga", "1a", 0, 0, 0], ["Bi", "2d", "1/3", "2/3", 0.5]]}}, "values": {"formation_energy_eV_per_atom": 0.216, "energy_above_hull_meV_per_atom": 216, "cohesive_energy_eV_per_atom": 2.49, "band_gap_eV": 0.0, "states_at_fermi_level_per_eV_per_atom": 0.47, "unenhanced_sommerfeld_coefficient_mJ_per_K2_per_mol_of_atoms": 1.1, "density_g_per_cm3": 9.36, "volume_Å3_per_atom": 28.83, "magnetic_order": "none", "formation_energy_with_spin_orbit_eV_per_atom": 0.228, "band_gap_with_spin_orbit_eV": 0.0, "states_at_fermi_level_with_spin_orbit_per_eV_per_atom": 0.47, "dimensions_of_bonding": 3, "is_polar": false, "nearest_neighbours_Å": {"Bi–Bi": 3.2, "Ga–Ga": 3.26}, "neighbours": {"Ga": "2 Ga at 3.26 Å and 12 Bi at 3.59 Å", "Bi": "5 Bi (3 at 3.20 and 2 at 3.26 Å) and 6 Ga at 3.59 Å"}, "lowest_mixture_of_other_formulas": [{"formula": "Bi", "share_of_atoms": 0.667}, {"formula": "Ga", "share_of_atoms": 0.333}], "energy_above_that_mixture_meV_per_atom": 216}, "notes_on_the_results": {"notes": ["The relaxed crystal is itself among the listed phases, one built by analogy with a form of TlBi₂.", "No moments survive from a start with parallel spins. The first, coarse run had moments, which died in the relaxation."], "on_the_method": {"known_error": "On compounds with a large volume per atom in our tests, it missed measured formation enthalpies by 0.06 eV per atom and volumes by 1.7% on average. Its competing phases and elements may have used any of our builds. Put on one zero, their energies agreed within 0.13 meV per atom in nine of ten, but about one magnetic run in fifty ended in another state."}}, "run_times": {"relaxation_and_ground_state": ["The learned potential PET-MAD, first guess at the structure, which DFT may not use (3 atoms): 9 s on 4 vCPUs (AMD EPYC).", "Our DFT code, r²SCAN+rVV10 single point, 3 runs (3 atoms): from 4 s (539 k-points, spin-polarised, light settings) to 5 s (112 k-points, spin-polarised) on 4 vCPUs (AMD EPYC), summing to 13 s.", "Our DFT code, r²SCAN+rVV10 relaxation, 2 runs (3 atoms, 539 k-points, spin-polarised, 8 steps): 12 to 14 s each on 4 vCPUs (AMD EPYC).", "Our DFT code, r²SCAN+rVV10 relaxation (3 atoms, 3,024 k-points, 5 steps): 8 s on 16 vCPUs (AMD EPYC).", "Our DFT code, r²SCAN+rVV10 single point with band energies (3 atoms, 588 k-points, bands at 209 k-points): 6 s on 4 vCPUs (AMD EPYC).", "Our DFT code, r²SCAN+rVV10 single point with density of states (3 atoms, 2,178 k-points): 10 s on 4 vCPUs (AMD EPYC).", "Our DFT code, r²SCAN+rVV10+SOC single point with density of states (3 atoms, 2,178 k-points): 15 s on 16 vCPUs (Intel Xeon).", "Together these used 10 vCPU-minutes."]}}